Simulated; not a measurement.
{"formula": "Sc6NS5", "space_group": "C2/m", "property": "orbital make-up of the electronic states", "method": {"name": "r²SCAN, with Löwdin's projections of the states", "program": "our DFT code", "known_error": "In our tests on 61 crystals, our DFT code and VASP agreed within 0.05 eV on a centre and 1 point on a share nine times in ten, but another choice of orbitals often changes a share by 10 to 60% of itself, and typically moves a centre by 0.1 eV, or by 0.3 for an early metal's d and 0.7 for a metal's p."}, "notes": ["Our DFT code projects the states on free atoms' orbitals, made orthogonal by Löwdin's method, and our own script averages over energy, so counts and shares are approximate.", "A shell's centre is the mean energy of the middle 80% of its filled states, over all its element's atoms, and its marks are the means around their 10% and 90% points. Its count includes its share of the bonds, so a formally empty shell has one too.", "What a shell has below the lowest energy that is counted, as in the 2s bands of N, O and F, is left out, so its count can be short.", "Energies are from the Fermi level, and states are counted down to −12 eV. A shell may have gaps between its marks, so its centre is a mean and needn't be a level. Weight in a distant band can pull a mark far out, and the centre too.", "Densities of states are of both spins, and are converged to about 5%, except beside narrow peaks and in dips. Those at the Fermi level are averaged over about 0.1 eV, so beside a steep edge they take in its tail.", "The rest of the states lies in shells that aren't named, such as most elements' outer s, or in no orbital, as between the atoms. Most metals' empty p shells aren't projected on, so their neighbours' counts and shares take in part of that weight.", "The d shell of Sc is wide enough to take in part of the neighbours' states, so its weight in the filled states and at the Fermi level can be too high."], "structure": {"cell": {"a": 6.263, "b": 10.847, "c": 6.259, "beta": 109.44}, "sites": [["Sc", "4i", 0.2235, 0, 0.7746], ["Sc", "8j", 0.2235, 0.149, 0.2233], ["N", "2a", 0, 0, 0], ["S", "2d", 0, 0.5, 0.5], ["S", "4g", 0, 0.3336, 0], ["S", "4h", 0, 0.1714, 0.5]], "relaxed_in": "r²SCAN", "starting_structure": "a calculated one from the Alexandria database"}, "values": {"filled_shells": {"Sc 3d": {"electrons_per_atom": 1.8, "centre_eV": -3.28, "lower_mark_eV": -6.4, "upper_mark_eV": -0.2}, "N 2p": {"electrons_per_atom": 4.2, "centre_eV": -4.54, "lower_mark_eV": -5.5, "upper_mark_eV": -4.1}, "S 3p": {"electrons_per_atom": 4.8, "centre_eV": -5.42, "lower_mark_eV": -6.9, "upper_mark_eV": -4.1}}, "states_at_the_fermi_level_per_eV_per_atom": 0.45, "mean_states_per_eV_per_atom_in_ranges_from_the_fermi_level": {"−1.5 to 0 eV": 0.27, "−0.3 to 0 eV": 0.42, "0 to 0.3 eV": 0.44, "0 to 1.5 eV": 0.72}, "shares_at_the_fermi_level_percent": {"Sc 3d": 89, "S 3p": 5, "N 2p": 1, "the rest": 6}, "states_at_the_fermi_level_per_eV_per_atom_of_its_element": {"Sc 3d": 0.8, "N 2p": 0.034, "S 3p": 0.056}}, "ground_state": {"method": "r²SCAN", "program": "our DFT code", "energy_above_hull_meV_per_atom": 52, "magnetic_order": "none"}, "notes_on_the_results": {"notes": ["Within 1.5 eV of the Fermi level the density of states, per eV and atom and averaged over about 0.1 eV, is highest (1.22) at the upper end of that range. Within 1.5 eV of the Fermi level it is lowest (0.092) at the lower end of that range."]}, "run_times": {"this_property": ["Our DFT code, r²SCAN single point with density of states (12 atoms, 294 k-points, 1,859-point k-mesh for the density of states): 39 s on 16 vCPUs (AMD EPYC)."]}}